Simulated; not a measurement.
{"formula": "Cr2Pd6Cu", "space_group": "Fmmm", "property": "barrier to an atom's migration", "of": {"atom": "Pd", "mechanism": "interstitial", "path": "the easiest"}, "method": {"name": "a search for hops in the learned potential PET-OMat, which gave no path to be calculated in r²SCAN", "program": "UPET 0.3.1 and ASE 3.30", "known_error": "For self-interstitials in our tests, plain r²SCAN was within 0.06 eV of the measured barrier in four pure metals, and 0.8 eV above it in platinum."}, "notes": ["The search ran in the learned potential PET-OMat, in a supercell of 72 atoms that repeats every 11.2 Å, with the crystal's lattice held. The interstitial and its saddles were then relaxed again in a cell of 288 atoms (16.2 Å), whose energies are given.", "Within one search, any second potential only recalculates the energies, with no atom moved, and its figures aren't given here.", "The remaining notes are on the crystal's structure and ground state.", "r²SCAN puts the magnetic metals Cr, Fe and Co too low in energy beside many of their compounds, so one that has been made can seem unstable, most of all where that element is among its competing phases.", "r²SCAN can give a metal moments that are too large, or that the real one lacks, and can choose the wrong order."], "values": {"barrier_eV": null}, "structure": {"cell": {"a": 3.916, "b": 11.231, "c": 11.724}, "sites": [["Cr", "8i", 0, 0, 0.3356], ["Pd", "8h", 0, 0.3403, 0], ["Pd", "16m", 0, 0.1596, 0.1662], ["Cu", "4a", 0, 0, 0]], "relaxed_in": "r²SCAN", "starting_structure": "a calculated one from the Alexandria database"}, "ground_state": {"method": "r²SCAN", "program": "dft", "energy_above_hull_meV_per_atom": 10, "magnetic_order": "antiferromagnetic"}, "notes_on_the_results": {"notes": ["No barrier is given, since in the learned potential PET-OMat the extra Pd takes a site of Cr and pushes that atom out, which would then move on in its place.", "The interstitial is at (0.50, 0.00, 0.16), with 2 Cr at 2.53 to 2.73 Å, 8 Pd at 2.68 to 2.85 Å and 2 Cu at 2.70 Å (1 atom of Cr has moved 2.5 Å).", "Energies are counted from the interstitial's lowest form. The lowest hops are one of 2.84 Å in the ac plane, with its saddle at 1.33 eV; one in which 2 atoms move together, by 2.67 and 2.64 Å, at 1.86 eV; one in which 2 atoms move together, by 2.61 and 2.60 Å, at 1.94 eV; one in which 2 atoms move together, by 3.82 and 2.70 Å, at 1.96 eV; one of 5.42 Å in the ac plane, at 1.99 eV in the smaller cell. A saddle that is given only for the smaller cell couldn't be followed into the larger. Of 31 candidate hops, 6 were followed to a saddle.", "As the potential relaxes them, without DFT, the hops that it followed to a saddle cross the crystal along a at 1.33 eV, which fails a check and may be far off. That figure doesn't count as a value. Halfway along, and roughly relaxed by the potential in the smaller cell, one hop whose saddle wasn't reached lies at 0.11 eV. The search broke down there, so that is no result. Every barrier, place, length and energy here, but the perfect crystal's, comes from structures that the learned potential relaxed and DFT didn't."]}, "run_times": {"this_property": ["The learned potential PET-OMat, relaxations and nudged elastic bands for an interstitial's hops (73 atoms, at least 6 paths, minima and saddles relaxed again with 289 atoms): 94 min on 16 vCPUs (AMD EPYC)."]}}